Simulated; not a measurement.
{"formula": "Zn2TeSe", "space_group": "P-4m2", "property": "Seebeck coefficient against doping and temperature", "of": {"carriers": "holes"}, "method": {"name": "Boltzmann equation at a constant relaxation time, on r²SCAN's bands with spin–orbit coupling and without rVV10", "program": "The DFT code and BoltzTraP2 26.3.1"}, "notes": ["BoltzTraP2 interpolated the bands from 161 k-points that symmetry leaves distinct, and misses further points near the edges by about 1 meV.", "Each mass is that of one parabolic band with as many holes and the same conductivity or Seebeck coefficient.", "The values without an axis are for grains of all orientations side by side.", "While one sign of carrier conducts, the coefficient depends on how the relaxation time changes with energy, and not on its length. The second set of values has scattering in proportion to the density of states, which in doped crystals missed measurements by more, nearly always falling short, and sometimes had the wrong sign.", "Doping only moves the Fermi level in the static crystal's bands, which is crude at 10²¹ per cm³. Phonon drag and polarons are left out, and whether the crystal can be so doped or so heated isn't calculated.", "The remaining notes are on the crystal's structure and ground state.", "The gap in r²SCAN+rVV10 is typically 20 to 30% too narrow, by our tests.", "With spin–orbit coupling a gap in r²SCAN+rVV10 is usually too narrow, so it needn't be nearer the real one than the gap without."], "caution": "Some of these results are doubtful; see the notes after them.", "values": {"net_doping_per_cm3": [1e+18, 1e+19, 1e+20, 1e+21], "seebeck_coefficient_microvolt_per_K": {"300 K": [390, 216, 108, 35], "600 K": [543, 350, 185, 72], "900 K": [624, 428, 245, 109]}, "seebeck_coefficient_with_scattering_by_density_of_states_microvolt_per_K": {"300 K": [284, 112, 46, 7], "600 K": [420, 231, 96, 20], "900 K": [502, 310, 144, 37]}, "seebeck_coefficient_by_axis_microvolt_per_K": {"a": {"300 K": [381, 208, 105, 36], "600 K": [536, 345, 184, 75], "900 K": [623, 427, 245, 114]}, "c": {"300 K": [424, 245, 114, 31], "600 K": [560, 365, 189, 65], "900 K": [628, 431, 243, 97]}}, "conductivity_over_relaxation_time_1e18_per_ohm_m_s": {"300 K": [0.061, 0.56, 4.5, 37], "600 K": [0.048, 0.47, 4.4, 36], "900 K": [0.043, 0.43, 4.1, 35]}, "conductivity_over_relaxation_time_by_axis_1e18_per_ohm_m_s": {"a": {"300 K": [0.072, 0.63, 4.8, 40], "600 K": [0.053, 0.51, 4.6, 39], "900 K": [0.046, 0.46, 4.4, 38]}, "c": {"300 K": [0.04, 0.4, 4.0, 32], "600 K": [0.039, 0.39, 3.8, 31], "900 K": [0.037, 0.37, 3.6, 29]}}, "undoped_seebeck_coefficient_microvolt_per_K": {"900 K": -440}, "undoped_seebeck_coefficient_with_scattering_by_density_of_states_microvolt_per_K": {"900 K": -723}, "undoped_seebeck_coefficient_by_axis_microvolt_per_K": {"a": {"900 K": -413}, "c": {"900 K": -494}}, "undoped_conductivity_over_relaxation_time_1e18_per_ohm_m_s": {"900 K": 0.0012}, "undoped_conductivity_over_relaxation_time_by_axis_1e18_per_ohm_m_s": {"a": {"900 K": 0.0012}, "c": {"900 K": 0.0012}}, "undoped_carriers_of_each_sign_per_cm3": {"900 K": 5700000000000000.0}, "fermi_level_below_the_valence_band_top_eV": {"300 K": [-0.05, 0.02, 0.13, 0.38], "600 K": [-0.17, -0.05, 0.1, 0.37], "900 K": [-0.33, -0.15, 0.05, 0.35]}, "conductivity_mass_in_electron_masses": {"300 K": [0.46, 0.51, 0.63, 0.76], "600 K": [0.59, 0.6, 0.65, 0.78], "900 K": [0.65, 0.66, 0.68, 0.8]}, "seebeck_mass_in_electron_masses": {"300 K": [0.45, 0.51, 0.85, 1.2], "600 K": [0.73, 0.76, 0.91, 1.2], "900 K": [0.92, 0.93, 1.0, 1.3]}, "highest_power_factor_over_relaxation_time_1e10_W_per_m_K2_s": {"300 K": 5.7, "600 K": 19, "900 K": 42}, "doping_at_that_power_factor_per_cm3": {"300 K": 2e+20, "600 K": 1e+21, "900 K": 1e+21}, "seebeck_coefficient_at_that_power_factor_microvolt_per_K": {"300 K": 81, "600 K": 72, "900 K": 109}, "with_a_coefficient_of_at_least_100_microvolt_per_K": {"highest_power_factor_over_relaxation_time_1e10_W_per_m_K2_s": {"300 K": 5.4, "600 K": 19}, "doping_at_that_power_factor_per_cm3": {"300 K": 1e+20, "600 K": 4e+20}, "seebeck_coefficient_at_that_power_factor_microvolt_per_K": {"300 K": 100, "600 K": 102}}, "gap_of_these_bands_eV": 1.29}, "structure": {"cell": {"a": 4.152, "c": 5.847}, "sites": [["Zn", "2g", 0, 0.5, 0.2686], ["Te", "1a", 0, 0, 0], ["Se", "1c", 0.5, 0.5, 0.5]], "relaxed_in": "r²SCAN+rVV10", "starting_structure": "an ordered model of a disordered alloy, made by putting other elements into a structure from the Materials Project or the Crystallography Open Database and relaxing it with the learned potential PET-OMat"}, "ground_state": {"method": "r²SCAN+rVV10", "program": "dft", "energy_above_hull_meV_per_atom": 25, "magnetic_order": "none"}, "notes_on_the_results": {"notes": ["The bands have a gap of 1.29 eV, against a gap of 1.51 eV without spin–orbit coupling.", "Within 0.3 eV of their top, the valence bands have maxima at Γ (one valley) and at Γ (one valley, 0.11 eV lower).", "The undoped values hang on the gap, and the coefficient above all on the assumption that electrons and holes have the same relaxation time. At 900 K they hold only for a perfect crystal, since a real one's defects can outnumber so few carriers. At 300 and 600 K the gap is too wide for the sums to give them.", "The highest power factor is sought among the dopings of 10¹⁷ to 10²¹ per cm³ that give the coefficient the carriers' own sign, and leave the Fermi level within 0.5 eV of the gap. At 600 and 900 K it is still rising at one of those limits. At 300 and 600 K its coefficient is under 100 μV/K in size, so the carriers' own conduction of heat would leave a poor thermoelectric.", "The remaining notes are on the crystal's structure and ground state.", "Another structure of this formula, one from Alexandria in space group I-42d, lies 11 meV per atom below the crystal."], "on_the_method": {"known_error": "In our only tests with gaps over 1 eV in r²SCAN, on three oxides and TiCoSb, whose gaps reach 2.2 eV, it fell short of all 14 measured coefficients, typically by a third."}}, "run_times": {"this_property": ["r²SCAN single point, 2 runs (4 atoms): 8 s (96 k-points) and 14 s (392 k-points) on 4 vCPUs (Intel Xeon).", "r²SCAN single point with band energies, 2 runs (4 atoms, 96 k-points): 7 s (bands at 3 k-points) and 19 s (bands at 78 k-points) on 4 vCPUs (Intel Xeon).", "r²SCAN+SOC single point with band energies, 4 runs (4 atoms, 96 k-points): from 11 s (bands at 16 k-points) to 25 s (bands at 83 k-points) on 4 vCPUs (AMD EPYC), summing to 71 s.", "BoltzTraP2, band interpolation and Boltzmann transport (4 atoms, 8 bands, 161 irreducible k-points): 13 s on 4 vCPUs (AMD EPYC).", "BoltzTraP2, band interpolation and search for valleys (4 atoms, 8 bands, 161 irreducible k-points): 13 s on 4 vCPUs (AMD EPYC).", "Together these used 9.7 vCPU-minutes."]}}